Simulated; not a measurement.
{"formula": "CrPt9Ga2", "space_group": "P4/mmm", "property": "magnetic moments under pressure", "method": {"name": "r²SCAN, from cells of slightly less and more volume with the shape and atoms relaxed, at 0 K", "program": "dft", "known_error": "In our tests of r²SCAN on three strongly magnetic metals, the net moment's fall with pressure was within 12% of the measured one in two of them, but three times too small in YFe₂, and in 29 crystals whose d ln m/d ln V was 1 or more, another meta-GGA found no magnetic order in half, and typically differed by a factor of two in the rest."}, "notes": ["The values leave out spin–orbit coupling.", "The remaining notes are on the crystal's structure and ground state.", "r²SCAN puts the magnetic metals Cr, Fe and Co too low in energy beside many of their compounds, so one that has been made can seem unstable, most of all where that element is among its competing phases.", "r²SCAN can give a metal moments that are too large, or that the real one lacks, and can choose the wrong order."], "caution": "Some of these results are doubtful; see the notes after them.", "structure": {"cell": {"a": 3.912, "c": 11.678}, "sites": [["Cr", "1a", 0, 0, 0], ["Pt", "1c", 0.5, 0.5, 0], ["Pt", "2e", 0, 0.5, 0.5], ["Pt", "2h", 0.5, 0.5, 0.3328], ["Pt", "4i", 0, 0.5, 0.1654], ["Ga", "2g", 0, 0, 0.3344]], "relaxed_in": "r²SCAN", "starting_structure": "a calculated one from the Alexandria database"}, "values": {"log_moment_slope_with_log_volume": 1.04, "hydrostatic_bulk_modulus_GPa": 238}, "ground_state": {"method": "r²SCAN", "program": "dft", "energy_above_hull_meV_per_atom": 20, "magnetic_order": "ferromagnetic", "kind_of_order_is_decided_in_this_method": false}, "notes_on_the_results": {"notes": ["With 2% less and more volume (steps of 0.02 in ln V), and the shape and atoms relaxed, in the same magnetic order, the pressure changes by +5.02 and −4.51 GPa, which is a bulk modulus of 238 GPa. Each 1% of volume changes a by 0.34% and c by 0.32%.", "The integral of the spin density's size, which is 0.33 μB per atom, changes by −2.08% when squeezed and by +2.09% when stretched, so d ln m/d ln V is 1.04. The net moment changes by −0.020 and +0.016 μB per formula unit.", "Its elastic constants didn't settle whether the structure is mechanically stable, and these results are for it with its symmetry kept.", "The remaining notes are on the crystal's structure and ground state.", "The magnetic order is undecided, since the lowest states are too close to rank with confidence."]}, "run_times": {"this_property": ["r²SCAN relaxation in a fixed cell, 5 runs (12 atoms, 486 k-points, spin-polarised): from 14 s to 39 s (both of those: 3 steps) on 16 vCPUs, summing to 2.4 min."]}}